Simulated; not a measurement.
{"formula": "Sb2Te3", "space_group": "R-3m", "property": "barrier to an ion's migration", "of": {"ion": "Te", "charge": -2, "mechanism": "vacancy", "path": "the easiest that leads in all three directions"}, "method": {"name": "r²SCAN+rVV10 in a supercell, on paths from nudged elastic bands in the learned potential PET-MAD", "program": "The DFT code, with UPET 0.3.1 and ASE 3.30 for the paths", "known_error": "For doubly charged ions in crystals without moments we have compared only four barriers with measurements, which plain r²SCAN missed by 0.1 to 0.3 eV, three of them too low."}, "notes": ["The barrier is the least energy, above the lowest form of one isolated vacancy, at which the hops that were found join into one network in three directions. The energy to make the vacancy, its binding to other defects, and zero-point motion are left out.", "The potential's own values come from structures that the learned potential PET-MAD relaxed and DFT didn't. The potential was trained on r²SCAN, and has no notion of charge.", "An element's sites are numbered in the order in which the structure lists them.", "Fixed settings of the search for hops, unless a run says otherwise: BFGS relaxes the defect's forms to 0.015 eV/Å or for 150 steps, whichever comes first. A band starts with 5 to 9 images between its ends, and has springs of 1 eV/Å² and the improved tangent. FIRE moves it to 0.3 eV/Å or for 25 steps, and then, with its top image climbing and looser limits for the others, to 0.04 eV/Å or for 80 steps. A band that passes a resting place is split there. A top image that hasn't settled is then moved on its own, by BFGS. A hop is given up if its ends relax to other places, if over 0.12 eV/Å is left on its top image, or if an atom jumps over 2.2 Å between images. In a larger cell BFGS relaxes each form and saddle to 0.01 eV/Å or for 110 steps, with a saddle kept from moving along its band. Any band still running 120 minutes into the search is stopped, and so is any relaxation at 180 minutes.", "Fixed settings of DFT's correction of a hop: it takes up to 10 quasi-Newton steps, which start from the potential's force constants and move no atom over 0.2 Å. They end once the next is predicted to change the energy by under 0.02 eV, or 0.06 after the last that is allowed, and that change is added. A saddle whose first forces reach 0.15 eV/Å (rms) is also tested by a step off it, if any step is left.", "The values leave out spin–orbit coupling.", "The remaining notes are on the crystal's structure and ground state.", "The ground state's two gaps alone don't show whether spin–orbit coupling has inverted the bands.", "Without spin–orbit coupling, a narrow gap in r²SCAN+rVV10 of a compound of Sb, Te, Hg or Tl can be too wide as well as too narrow.", "With spin–orbit coupling a gap in r²SCAN+rVV10 is usually too narrow, unless the bands are inverted, so it needn't be nearer the real one than the gap without."], "caution": "Some of these results are doubtful; see the notes after them.", "values": {"barrier_in_all_three_directions_eV": 1.42, "hops_calculated_in_DFT": [{"between": "Te2 and Te2", "length_Å": 3.88, "saddle_above_the_lowest_form_eV": 0.82}, {"between": "Te1 and Te2", "length_Å": 4.43, "saddle_above_the_lowest_form_eV": 1.42}], "energy_above_the_lowest_form_eV": {"Te1": 0.0, "Te2": 0.09}, "neighbours_of_the_moving_ion": {"at_the_limiting_saddle": "2 Sb at 2.80 Å, 2 more Sb at 3.58 Å and 4 Te at 3.69 to 4.14 Å", "nearest_other_atom_there": "Sb at 3.81 Å", "nearest_Sb_there_had_they_not_moved": "2.18 Å", "nearest_Sb_when_it_is_on_its_lattice_site": "3 at 3.00 Å"}, "by_the_learned_potential_alone": {"barrier_in_all_three_directions_without_size_correction_eV": 1.89, "energies_along_the_limiting_hop_without_size_correction_eV": [0.0, 0.27, 0.95, 1.51, 1.77, 1.89, 1.82, 1.5, 0.89, 0.28, 0.05], "limiting_hop_bows_by_Å": 0.2}}, "structure": {"cell": {"a": 4.284, "c": 31}, "sites": [["Sb", "6c", 0, 0, 0.3971], ["Te", "3a", 0, 0, 0], ["Te", "6c", 0, 0, 0.2148]], "relaxed_in": "r²SCAN+rVV10", "starting_structure": "a measured one from the Crystallography Open Database"}, "ground_state": {"method": "r²SCAN+rVV10", "program": "dft", "energy_above_hull_meV_per_atom": 0, "magnetic_order": "none"}, "notes_on_the_results": {"notes": ["The supercell has 80 atoms and repeats every 14.3 Å, with the crystal's lattice held. The vacancy is made by removing Te²⁻, against a uniform background charge, so no polaron goes with it. The crystal's gap is too narrow to tell whether the vacancy keeps that charge, or passes some of it to the bands.", "As the potential relaxes it in this supercell, without DFT, the vacancy is lowest at Te1. It is 0.05 eV higher at Te2.", "The barrier isn't corrected for the strain between the defect and its periodic copies, which is often worth 0.1 eV. The potential's correction, from a cell of 320 atoms (22.3 Å), wasn't applied, since the potential is too far from r²SCAN+rVV10 here. By a sum over point charges, the charge's interaction with its copies makes the barrier too high by about 0.5 eV divided by the static permittivity, which wasn't calculated.", "On the potential's vacancy and saddle, r²SCAN+rVV10 found forces of 0.12 eV/Å (rms). Relaxing them in r²SCAN+rVV10 moved atoms by up to 0.20 Å. That took 1 step for the vacancy and 1 step for the saddle.", "The easiest path, which crosses the crystal in the ab plane, takes 0.80 eV with a size correction, by a calculation that rests partly on structures which only the potential relaxed.", "To the potential this lattice is squeezed, with a mean pressure of 0.9 GPa, which can shift its own values.", "In the supercell the potential has 1.06 eV for the saddle that limits its own easiest path, and on the same structures, with no atom moved, a second potential, PET-OMat, has 0.86 eV.", "The search follows a limited number of forms and hops, and can miss a lower path. Of 6 candidate hops, all were followed to a saddle.", "The remaining notes are on the crystal's structure and ground state.", "Learned potentials relaxed some other structures of this formula and put them higher, and DFT didn't calculate them, so one may still be lower."]}, "run_times": {"this_property": ["The learned potential PET-MAD, relaxations and nudged elastic bands for a vacancy's hops (79 atoms, at least 6 paths, minima and saddles relaxed again with 319 atoms): 7.2 min on 16 vCPUs (Intel Xeon).", "The learned potential PET-MAD, finite-difference Hessian to precondition DFT's steps, 4 runs (79 atoms): 83 s to 1.9 min each on 4 vCPUs (AMD EPYC), summing to 7.0 min.", "r²SCAN+rVV10 single point, 10 runs (79 atoms, 4 k-points, charged cell): 45 s to 6.8 min each on 16 vCPUs, summing to 23 min.", "Together these used 8.6 vCPU-hours."]}}